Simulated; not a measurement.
{"formula": "CdGeAsP", "space_group": "I2_12_12_1", "property": "shifts of the vibrations at Γ with pressure", "method": {"name": "harmonic modes at Γ, from force constants by perturbation theory in r²SCAN, in cells with 2% less and more volume, with the shape and atoms relaxed", "program": "The DFT code, with our own scripts for the modes and their slopes", "known_error": "In our tests on 14 insulators without moments, half of 62 measured slopes, all under 10 cm⁻¹ per GPa, were met within 0.4, and nine in ten within 1.1."}, "notes": ["A Grüneisen parameter is −d ln ν/d ln V, and a slope is that times the frequency over the bulk modulus, both at zero pressure and 0 K.", "In our tests, two codes' Grüneisen parameters differed by up to 0.15 for lines above 170 cm⁻¹, and mostly by up to 0.4 for those from 90 to 150, and none under 90 was compared. For a line near 90 cm⁻¹ that pressure softens fast, they were −5.9 and −4.4.", "Polar modes are taken at their transverse frequencies."], "structure": {"cell": {"a": 5.821, "b": 5.907, "c": 11.077}, "sites": [["Cd", "4c", 0, 0.25, 0.1162], ["Ge", "4c", 0, 0.25, 0.622], ["As", "4a", 0.2748, 0, 0.25], ["P", "4b", 0.25, 0.5369, 0]], "relaxed_in": "r²SCAN", "starting_structure": "a calculated one from the Materials Project"}, "values": {"highest_mode_slope_cm-1_per_GPa": 8.4, "highest_mode_gruneisen_parameter": 1.59, "least_gruneisen_parameter_of_modes_from_50_cm-1": -1.7, "modes": [{"frequency_cm-1": 54, "symmetry": "B2", "allowed_in": "Raman and infrared", "gruneisen_parameter": -1.7, "slope_cm-1_per_GPa": -1.4, "kinetic_energy_and_motion": "Cd 70%, As 16%"}, {"frequency_cm-1": 57, "symmetry": "B3", "allowed_in": "Raman and infrared", "gruneisen_parameter": -1.3, "slope_cm-1_per_GPa": -1.1, "kinetic_energy_and_motion": "Cd 73%"}, {"frequency_cm-1": 78, "symmetry": "A", "allowed_in": "Raman", "gruneisen_parameter": 0.3, "slope_cm-1_per_GPa": 0.4, "kinetic_energy_and_motion": "Cd 79%"}, {"frequency_cm-1": 79, "symmetry": "B1", "allowed_in": "Raman and infrared", "gruneisen_parameter": 0.2, "slope_cm-1_per_GPa": 0.2, "kinetic_energy_and_motion": "Cd 44%, Ge 35%, As 17%"}, {"frequency_cm-1": 100, "symmetry": "B2", "allowed_in": "Raman and infrared", "gruneisen_parameter": 0.2, "slope_cm-1_per_GPa": 0.3, "kinetic_energy_and_motion": "As 37%, Ge 35%, Cd 28%"}, {"frequency_cm-1": 113, "symmetry": "B3", "allowed_in": "Raman and infrared", "gruneisen_parameter": 0.3, "slope_cm-1_per_GPa": 0.6, "kinetic_energy_and_motion": "Ge 53%, Cd 31%, P 16%"}, {"frequency_cm-1": 160, "symmetry": "B3", "allowed_in": "Raman and infrared", "gruneisen_parameter": 1.1, "slope_cm-1_per_GPa": 2.5, "kinetic_energy_and_motion": "Cd 42%, Ge 35%, As 21%"}, {"frequency_cm-1": 172, "symmetry": "B2", "allowed_in": "Raman and infrared", "gruneisen_parameter": 1.33, "slope_cm-1_per_GPa": 3.4, "kinetic_energy_and_motion": "Ge 56%, Cd 32%"}, {"frequency_cm-1": 195, "symmetry": "A", "allowed_in": "Raman", "gruneisen_parameter": 0.97, "slope_cm-1_per_GPa": 2.8, "kinetic_energy_and_motion": "As 58%, Ge 24%, Cd 19%"}, {"frequency_cm-1": 199, "symmetry": "B1", "allowed_in": "Raman and infrared", "gruneisen_parameter": 1.17, "slope_cm-1_per_GPa": 3.5, "kinetic_energy_and_motion": "As 85%"}, {"frequency_cm-1": 201, "symmetry": "B2", "allowed_in": "Raman and infrared", "gruneisen_parameter": 1.49, "slope_cm-1_per_GPa": 4.5, "kinetic_energy_and_motion": "As 69%, Cd 30%"}, {"frequency_cm-1": 231, "symmetry": "A", "allowed_in": "Raman", "gruneisen_parameter": 1.17, "slope_cm-1_per_GPa": 4.0, "kinetic_energy_and_motion": "Ge 59%, As 30%; stretches Ge–As"}, {"frequency_cm-1": 237, "symmetry": "B1", "allowed_in": "Raman and infrared", "gruneisen_parameter": 1.44, "slope_cm-1_per_GPa": 5.1, "kinetic_energy_and_motion": "As 69%, Ge 22%; stretches Ge–As"}, {"frequency_cm-1": 260, "symmetry": "B3", "allowed_in": "Raman and infrared", "gruneisen_parameter": 1.39, "slope_cm-1_per_GPa": 5.4, "kinetic_energy_and_motion": "Ge 51%, As 39%; stretches Ge–As"}, {"frequency_cm-1": 269, "symmetry": "B2", "allowed_in": "Raman and infrared", "gruneisen_parameter": 1.57, "slope_cm-1_per_GPa": 6.3, "kinetic_energy_and_motion": "As 50%, Ge 49%; stretches Ge–As"}, {"frequency_cm-1": 272, "symmetry": "B3", "allowed_in": "Raman and infrared", "gruneisen_parameter": 1.3, "slope_cm-1_per_GPa": 5.3, "kinetic_energy_and_motion": "P 79%"}, {"frequency_cm-1": 281, "symmetry": "B1", "allowed_in": "Raman and infrared", "gruneisen_parameter": 1.04, "slope_cm-1_per_GPa": 4.4, "kinetic_energy_and_motion": "P 92%"}, {"frequency_cm-1": 334, "symmetry": "B2", "allowed_in": "Raman and infrared", "gruneisen_parameter": 1.41, "slope_cm-1_per_GPa": 7.0, "kinetic_energy_and_motion": "P 71%, Ge 26%; stretches Ge–P"}, {"frequency_cm-1": 334, "symmetry": "A", "allowed_in": "Raman", "gruneisen_parameter": 1.39, "slope_cm-1_per_GPa": 6.9, "kinetic_energy_and_motion": "P 88%; stretches Ge–P"}, {"frequency_cm-1": 354, "symmetry": "B1", "allowed_in": "Raman and infrared", "gruneisen_parameter": 1.52, "slope_cm-1_per_GPa": 8.0, "kinetic_energy_and_motion": "P 83%, Ge 15%; stretches Ge–P"}, {"frequency_cm-1": 355, "symmetry": "B3", "allowed_in": "Raman and infrared", "gruneisen_parameter": 1.59, "slope_cm-1_per_GPa": 8.4, "kinetic_energy_and_motion": "P 76%, Ge 24%; stretches Ge–P"}], "bulk_modulus_GPa": 67, "percent_change_of_axes_for_1_percent_of_volume": {"a": 0.33, "b": 0.3, "c": 0.37}}, "ground_state": {"method": "r²SCAN", "program": "dft", "energy_above_hull_meV_per_atom": 6, "magnetic_order": "none"}, "notes_on_the_results": {"notes": ["A separate calculation of its harmonic spectrum, by frozen waves, found no imaginary mode at its own wavevectors.", "The remaining notes are on the crystal's structure and ground state.", "At its size, the gap in r²SCAN is typically 20 to 40% too narrow, by our tests, and can be under half the real one."]}, "run_times": {"this_property": ["r²SCAN relaxation in a fixed cell, 6 runs (8 atoms, 200 k-points): from 8 s (1 step) to 20 s (5 steps) on 16 vCPUs (AMD EPYC), summing to 92 s.", "r²SCAN DFPT Γ-point phonons with their ground state, 4 runs (8 atoms): from 39 s (200 k-points) to 1.9 min (784 k-points) on 16 vCPUs (AMD EPYC), summing to 6.3 min.", "Together these used 2.1 vCPU-hours."]}}